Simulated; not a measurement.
{"material": "amorphous SiO₂/largely crystalline HfO₂ with an oxide layer of 75% Li and 25% Pb", "family": "dipole layers between amorphous silica and largely crystalline hafnia", "design": {"dopant": "Li", "codopant": "Pb", "share": 25}, "added_cations_1e14_per_cm2": {"Li": 5.44, "Pb": 1.81}, "method": "Learned potentials made this structure. NEP89 quenched the two films, and PET-MAD relaxed them, and then, with every mass set to 25 u, melted the middle of the stack at 5000 K, held it at 3200 K for 4.5 ps, cooled it to 1400 K in 9 ps and then to 100 K, and relaxed it. r²SCAN at 500 eV (PAW, Γ point, dipole correction) then relaxed it for up to 12 steps, towards 0.12 eV/Å. Atoms tagged 0 stayed where the potentials put them, and those tagged 2 moved as one body. The undoped stacks' and crystalline oxides' values were calculated beforehand in the DFT code, with the same PAW files. A threshold shift is the vacuum step of a blank, which is the same stack with a layer of HfO₂, less this stack's.", "check_against_measurements": "This method missed its check: for six elements, differences between mean shifts were 0.32 V off, where 0.25 was allowed and predicting no change gives 0.44. That supports a large change's direction, and not its size. The other quantities are unchecked. No measured shift was compared for Li. No measured shift was compared for Pb.", "limits": "There is no silicon channel, gate metal or fixed charge, and the layer was put at the interface by hand. The potentials have no explicit long-range electrostatics. PET-MAD's energies favour large dipoles more than r²SCAN's do, so it probably exaggerates differences between layers. The slab's free faces can set its gap. The melt's height is fixed by an assumed volume for each oxide, which the added thickness mostly repeats.", "note": "This is one small glass. Its step scatters from glass to glass by 0.6 to 1.2 V, depending on the layer, so only the mean of many is a prediction. A state's shares are as the DFT code divides it among the atoms, and another division would give other shares.", "zero_of_the_shifts": "The blank only adds HfO₂ to HfO₂, which should shift nothing, yet its vacuum step lies 0.26 ± 0.05 V from that of the stack with no layer, for an unknown cause. So the zero of these shifts is unsure by about that much, and those from the blank were mostly more negative than the measured ones.", "threshold_shift_of_all_cells_V": {"mean": -0.996, "standard_error": 0.079, "cells": 126, "mean_from_the_stack_with_no_layer": -0.726}, "r2SCAN": {"vacuum_step_hafnia_less_silica_eV": -2.8, "slab_gap_eV": 2.773, "highest_filled_state_shares": {"O": 0.93, "Si": 0.04, "Hf": 0.0, "Li": 0.04, "Pb": 0.0}, "lowest_empty_state_shares": {"O": 0.4, "Si": 0.0, "Hf": 0.6, "Li": 0.0, "Pb": 0.0}, "threshold_shift_V": 1.698, "largest_force_left_eV_per_angstrom": 0.102, "dopants": {"Li": {"effective_coordination_number": 2.88, "oxygen_bond_angstrom": 1.948, "share_of_its_oxygens_on_Si": 1.0, "share_of_its_oxygens_on_Hf": 0.44}, "Pb": {"effective_coordination_number": 3.36, "oxygen_bond_angstrom": 2.351, "share_of_its_oxygens_on_Si": 1.0, "share_of_its_oxygens_on_Hf": 0.25}}, "Si_O_Si_bridges": 37, "oxygens_on_one_Si": 22, "O_O_bonds": 0}, "structure_from_the_learned_potentials": {"cell_angstrom": [10.5, 10.5, 28.0], "elements": "O Si O Si O O Si Si O Si O Si O O O O Si O O O O Si Si O O O Si O O O O O Si O O O O Si O O O O Si O O Si Si Si O O O Si O O Si O O O O O O Si Si O O O O O Si Si Si Si O O O O O Hf O Hf O Hf O O O O Hf O O O Hf O O O Hf Hf O O O O O Hf O O O Hf O O O O O Hf Hf Hf Hf Hf Hf O O Hf O O O O Hf Hf O Hf O O Hf O Hf O O O O Hf Hf Hf O O O O Li Li Li O O Pb Li O O Li Pb O Li", "tags": "1100011110000011101010000110011010101000100101000000110010011111111111001212111211112212122112111112212212221221121221222122121222221111221212111111111111111", "positions_angstrom": [[5.156, 2.002, 13.973], [6.725, 3.779, 10.824], [5.775, 4.204, 5.556], [0.482, 7.724, 6.199], [7.397, 4.171, 7.566], [2.798, 3.697, 9.978], [8.53, 0.224, 10.893], [2.442, 8.805, 17.014], [7.594, 3.652, 12.166], [7.151, 4.893, 6.119], [1.87, 5.605, 8.434], [2.647, 4.184, 8.445], [4.549, 8.046, 6.457], [10.038, 4.964, 7.431], [6.933, 2.629, 9.669], [7.27, 5.118, 10.072], [6.559, 6.502, 9.739], [0.224, 9.252, 5.655], [7.716, 7.602, 9.57], [6.677, 8.81, 7.57], [5.153, 3.993, 11.13], [1.114, 0.074, 6.107], [10.056, 5.0, 5.799], [2.691, 8.866, 8.36], [0.391, 0.531, 7.476], [1.282, 8.039, 10.816], [3.559, 4.26, 11.306], [0.072, 7.45, 7.775], [1.223, 1.496, 5.326], [10.33, 5.703, 9.95], [0.275, 0.474, 16.918], [8.544, 4.627, 5.295], [2.422, 8.92, 9.94], [0.797, 4.043, 5.319], [4.593, 1.976, 16.561], [3.434, 2.932, 5.61], [7.188, 10.124, 10.089], [5.918, 7.465, 7.088], [4.088, 4.281, 7.709], [10.306, 6.548, 5.317], [5.093, 10.167, 15.221], [8.363, 1.619, 7.661], [0.286, 5.98, 8.455], [9.287, 4.03, 15.17], [2.669, 10.062, 6.161], [6.434, 6.142, 15.353], [9.507, 0.617, 8.283], [7.537, 9.067, 8.916], [5.611, 6.534, 8.38], [2.092, 7.518, 6.147], [8.942, 9.605, 8.388], [4.738, 3.371, 6.513], [7.988, 0.8, 12.241], [9.488, 1.115, 9.862], [7.131, 2.637, 8.05], [1.788, 3.089, 7.573], [9.552, 9.466, 11.212], [5.706, 2.26, 7.283], [6.842, 6.506, 6.151], [5.567, 7.523, 15.556], [0.98, 9.824, 12.963], [0.163, 3.68, 14.26], [4.215, 7.229, 11.562], [5.74, 6.917, 11.082], [3.081, 3.688, 12.683], [3.282, 5.919, 11.266], [3.813, 8.505, 10.632], [1.671, 10.302, 10.415], [4.36, 1.144, 15.069], [0.641, 9.47, 11.452], [1.808, 2.898, 5.935], [3.081, 8.616, 6.795], [9.017, 0.598, 18.916], [2.023, 9.047, 22.701], [0.173, 5.797, 17.022], [5.523, 9.045, 22.697], [7.288, 5.795, 16.808], [0.208, 6.95, 18.657], [9.14, 8.199, 18.638], [3.774, 2.647, 22.263], [2.276, 2.591, 18.093], [3.772, 1.227, 18.482], [7.23, 0.325, 16.959], [10.419, 4.494, 12.907], [3.776, 4.117, 20.872], [7.275, 4.116, 20.881], [5.499, 3.881, 17.252], [2.032, 6.604, 22.646], [3.603, 9.914, 17.421], [0.273, 4.12, 20.884], [7.272, 2.643, 22.268], [1.342, 8.475, 18.154], [5.338, 2.615, 18.85], [9.022, 6.603, 22.652], [3.935, 6.44, 18.54], [0.494, 1.497, 18.554], [2.767, 1.044, 14.801], [5.464, 7.86, 18.516], [1.976, 5.66, 19.005], [2.027, 3.796, 22.693], [7.277, 1.39, 20.682], [5.677, 9.299, 16.948], [3.781, 6.645, 20.687], [0.265, 1.394, 20.686], [7.466, 8.368, 16.978], [5.526, 5.234, 21.169], [0.271, 9.365, 20.887], [7.276, 6.643, 20.69], [7.361, 6.374, 14.075], [3.772, 9.365, 20.88], [9.021, 3.794, 22.701], [8.996, 4.498, 17.059], [1.71, 4.328, 17.18], [3.774, 7.896, 22.274], [0.782, 0.12, 14.779], [0.273, 7.898, 22.281], [9.023, 5.235, 21.177], [2.028, 0.34, 19.168], [5.524, 1.351, 22.633], [7.273, 7.895, 22.277], [3.772, 1.39, 20.681], [5.589, 0.083, 18.939], [7.275, 9.362, 20.883], [5.524, 6.601, 22.647], [8.986, 9.769, 17.075], [0.272, 2.647, 22.271], [7.48, 3.156, 17.477], [5.524, 10.479, 21.164], [0.275, 6.646, 20.695], [9.021, 9.046, 22.705], [2.022, 10.482, 21.17], [5.52, 3.793, 22.694], [7.354, 7.021, 18.533], [3.304, 7.422, 16.922], [5.609, 4.724, 15.324], [8.911, 5.572, 18.982], [2.021, 1.355, 22.638], [9.021, 10.483, 21.171], [7.087, 1.49, 18.604], [2.026, 5.236, 21.171], [3.7, 4.81, 17.289], [9.019, 1.352, 22.644], [1.433, 4.067, 15.267], [5.655, 5.341, 18.911], [3.626, 7.791, 14.815], [1.1, 6.17, 11.214], [9.742, 4.36, 11.098], [9.461, 9.738, 15.198], [0.304, 2.046, 14.112], [7.514, 2.074, 13.891], [4.584, 3.775, 13.829], [10.397, 3.319, 17.864], [4.332, 7.635, 13.1], [2.278, 2.254, 13.399], [6.486, 8.443, 13.402], [1.876, 9.043, 15.55], [8.533, 5.052, 13.325]]}, "structure_after_r2SCAN": {"cell_angstrom": [10.5, 10.5, 28.0], "elements": "O Si O Si O O Si Si O Si O Si O O O O Si O O O O Si Si O O O Si O O O O O Si O O O O Si O O O O Si O O Si Si Si O O O Si O O Si O O O O O O Si Si O O O O O Si Si Si Si O O O O O Hf O Hf O Hf O O O O Hf O O O Hf O O O Hf Hf O O O O O Hf O O O Hf O O O O O Hf Hf Hf Hf Hf Hf O O Hf O O O O Hf Hf O Hf O O Hf O Hf O O O O Hf Hf Hf O O O O Li Li Li O O Pb Li O O Li Pb O Li", "tags": "1100011110000011101010000110011010101000100101000000110010011111111111001212111211112212122112111112212212221221121221222122121222221111221212111111111111111", "positions_angstrom": [[5.28, 2.164, 13.799], [6.743, 3.803, 10.813], [5.775, 4.204, 5.556], [0.482, 7.724, 6.199], [7.397, 4.171, 7.566], [2.84, 3.693, 9.974], [8.511, 0.224, 10.886], [2.503, 9.023, 16.844], [7.683, 3.692, 12.117], [7.151, 4.893, 6.119], [1.87, 5.605, 8.434], [2.647, 4.184, 8.445], [4.549, 8.046, 6.457], [10.038, 4.964, 7.431], [6.915, 2.639, 9.672], [7.271, 5.14, 10.061], [6.574, 6.521, 9.716], [0.224, 9.252, 5.655], [7.746, 7.602, 9.554], [6.677, 8.81, 7.57], [5.187, 4.046, 11.198], [1.114, 0.074, 6.107], [10.056, 5.0, 5.799], [2.691, 8.866, 8.36], [0.391, 0.531, 7.476], [1.29, 8.063, 10.843], [3.576, 4.335, 11.273], [0.072, 7.45, 7.775], [1.223, 1.496, 5.326], [10.306, 5.729, 9.943], [0.339, 0.739, 16.725], [8.544, 4.627, 5.295], [2.407, 8.945, 9.924], [0.797, 4.043, 5.319], [4.701, 2.155, 16.381], [3.434, 2.932, 5.61], [7.168, 10.113, 10.095], [5.918, 7.465, 7.088], [4.088, 4.281, 7.709], [10.306, 6.548, 5.317], [5.182, 10.351, 15.049], [8.363, 1.619, 7.661], [0.286, 5.98, 8.455], [9.379, 4.204, 14.983], [2.669, 10.062, 6.161], [6.49, 6.328, 15.18], [9.507, 0.617, 8.283], [7.537, 9.067, 8.916], [5.611, 6.534, 8.38], [2.092, 7.518, 6.147], [8.942, 9.605, 8.388], [4.738, 3.371, 6.513], [7.958, 0.798, 12.233], [9.47, 1.116, 9.868], [7.131, 2.637, 8.05], [1.788, 3.089, 7.573], [9.524, 9.459, 11.208], [5.706, 2.26, 7.283], [6.842, 6.506, 6.151], [5.617, 7.687, 15.455], [1.0, 9.984, 12.856], [0.268, 3.874, 14.074], [4.221, 7.287, 11.507], [5.757, 6.99, 11.043], [3.085, 3.832, 12.672], [3.314, 5.981, 11.164], [3.808, 8.591, 10.629], [1.612, 10.327, 10.316], [4.453, 1.331, 14.889], [0.623, 9.512, 11.388], [1.808, 2.898, 5.935], [3.081, 8.616, 6.795], [9.113, 0.804, 18.757], [2.114, 9.287, 22.516], [0.249, 6.017, 16.828], [5.614, 9.285, 22.511], [7.363, 5.97, 16.622], [0.283, 7.155, 18.464], [9.205, 8.388, 18.499], [3.865, 2.887, 22.078], [2.367, 2.797, 17.89], [3.862, 1.439, 18.285], [7.336, 0.507, 16.786], [10.53, 4.727, 12.74], [3.867, 4.357, 20.687], [7.366, 4.356, 20.696], [5.6, 4.08, 17.069], [2.123, 6.844, 22.46], [3.69, 10.094, 17.262], [0.364, 4.36, 20.699], [7.363, 2.883, 22.082], [1.324, 8.742, 17.922], [5.427, 2.82, 18.658], [9.113, 6.843, 22.467], [4.03, 6.646, 18.363], [0.588, 1.732, 18.368], [2.863, 1.232, 14.625], [5.543, 8.063, 18.337], [2.054, 5.893, 18.832], [2.118, 4.036, 22.507], [7.368, 1.63, 20.496], [5.772, 9.483, 16.759], [3.872, 6.885, 20.501], [0.356, 1.634, 20.501], [7.561, 8.55, 16.805], [5.617, 5.474, 20.984], [0.362, 9.605, 20.702], [7.367, 6.883, 20.505], [7.417, 6.573, 13.906], [3.863, 9.605, 20.695], [9.112, 4.034, 22.515], [9.09, 4.701, 16.857], [1.804, 4.551, 17.002], [3.865, 8.136, 22.088], [0.858, 0.319, 14.633], [0.364, 8.139, 22.095], [9.114, 5.475, 20.991], [2.116, 0.562, 18.985], [5.615, 1.591, 22.448], [7.364, 8.135, 22.092], [3.863, 1.63, 20.496], [5.676, 0.299, 18.771], [7.366, 9.602, 20.697], [5.616, 6.841, 22.461], [9.09, 9.944, 16.929], [0.362, 2.887, 22.086], [7.587, 3.357, 17.31], [5.615, 10.719, 20.978], [0.366, 6.886, 20.51], [9.112, 9.286, 22.52], [2.112, 10.722, 20.984], [5.612, 4.033, 22.508], [7.427, 7.213, 18.346], [3.313, 7.607, 16.784], [5.687, 4.897, 15.138], [9.004, 5.78, 18.799], [2.112, 1.595, 22.452], [9.112, 10.723, 20.985], [7.184, 1.687, 18.405], [2.117, 5.476, 20.985], [3.804, 5.011, 17.138], [9.11, 1.592, 22.458], [1.497, 4.262, 15.12], [5.765, 5.559, 18.744], [3.646, 7.935, 14.706], [0.953, 6.159, 11.357], [9.716, 4.365, 11.011], [9.579, 9.858, 15.074], [0.399, 2.244, 13.906], [7.598, 2.162, 13.84], [4.736, 3.934, 13.616], [10.498, 3.558, 17.704], [4.358, 7.675, 13.044], [2.337, 2.3, 13.156], [6.505, 8.602, 13.172], [1.986, 9.26, 15.366], [8.581, 5.221, 13.163]]}, "run_times": ["melt and quench of 2 cells with the learned potential PET-MAD, 64 runs (157 atoms): 3,296 to 5,521 s each on 4 vCPUs (AMD EPYC, Intel Xeon).", "r²SCAN relaxation, 126 runs (157 atoms): 100 to 691 s each on 16 vCPUs (AMD EPYC, Intel Xeon).", "HSE06 single point, 4 runs (157 atoms): 333 to 671 s each on 16 vCPUs (AMD EPYC, Intel Xeon)."]}